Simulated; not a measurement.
{"fragment": "AlH3I", "formula": "AlH3I", "face": "Mo(110)", "about": "Part of a network of reactions for the thermal atomic layer deposition of Mo on itself. The slab was cut from the crystal at rev-vdW-DF2's lattice (a = 3.149 Å), and is 6.7 Å thick, with its lowest 50% of atoms held. In rev-vdW-DF2's tests of this slab with Cl, CO and an adatom, a finer k-mesh than the energies' moved an energy of adsorption by up to 0.03 eV (1.5%), a wider cell (where the site was the same) by 0.02 eV (0.8%), and more held layers by 0.02 eV (0.9%), where the percentages are of those energies' mean size. ", "method": "Plane-wave PAW DFT. rev-vdW-DF2 made the structures and vibrations, from starts that learned potentials proposed, and r²SCAN+rVV10, optB88-vdW and RPBE are single points on those structures. optB88-vdW is close kin to rev-vdW-DF2, so their agreement shows little, and RPBE has no dispersion, so it binds large fragments too weakly. A star marks what is adsorbed. Each fragment is alone in its cell on a clean face, where a film that grows is crowded and rough. Energies are electronic, with no zero-point energy unless they say so. The slab is Mo64, with its lowest 32 atoms held, in a cell of 1.12 nm² by 22.5 Å, with a dipole correction. Its k-mesh is 2×2 shifted for structures and 3×3 for energies, which are extrapolated from a Gaussian smearing of 0.2 eV. Each energy had a search for lower electronic states. rev-vdW-DF2's also tested for a magnet, and the other methods have spin only where it found one. Free molecules and solids were relaxed in rev-vdW-DF2 too, in cells and meshes of their own, and each method has one cutoff for them and the slab. Atoms count as bonded within 1.22 times the sum of their covalent radii plus 0.1 Å, and hollows of different stacking aren't told apart. Wavenumbers are with the slab held still, so by the reduced mass the stretch of a bond to one of its atoms is too low, by up to about half where that atom is much the lighter.", "search": "The learned potential PET-MAD relaxed 40 starts, which were made by docking it at random sites. Another learned potential relaxed 96 more starts. DFT relaxed 5 of the proposed structures.", "known_errors": ["Against 9 binding energies of H, O and small molecules on Ru, Rh and Ir, derived from measurements, the mean absolute error was 0.33 eV (29% of the mean size) in rev-vdW-DF2, 0.49 (43%) in r²SCAN+rVV10, 0.33 (29%) in optB88-vdW and 0.29 (25%) in RPBE. In rev-vdW-DF2, all of them were too strong. RPBE's error is mostly that of NH₃ and two alkanes, which it binds too weakly or not at all. In rev-vdW-DF2, 7 differences between them of over 0.2 eV (0.61 on average) were 25% off, and 100% had the right sign. So rev-vdW-DF2 missed our pass mark (0.2 eV and 25%, with differences under 50% off and 85% right in sign). Trends between faces are barely tested. No measured case had a halogen, a precursor or a large ligand, or was on Mo or a compound.", "In all 26 whole reactions that were checked against tabulated enthalpies (of metal halides, carbonyls and RuO₄), all four methods put the way from the gaseous precursor to the film too far uphill, by a mean 1.6 to 1.9 eV a molecule (47% to 57% of the mean size). Their spread doesn't show this error, and how it's shared among the steps is unknown.", "A random 75 early fragments were searched again, about three times as hard and from another seed. In rev-vdW-DF2 that found a state over 0.1 eV lower (3% of a mean formation energy) in 6 of them, by at most 0.8 eV. The larger ones among them had had about 50 to 65 starts on PET-MAD, where later ones have 112."], "first_starts_that_became_something_else_on_PET-MAD": {"AlH* + 2 H* + I*": 17, "Al* + 3 H* + I*": 11, "AlH2* + H* + I*": 5, "AlI* + 3 H*": 3, "others": 4}, "formation_energy_eV": {"reaction": "Al(solid) + HI(g) + H2(g) → AlH3I*", "rev-vdW-DF2": -3.72, "r²SCAN+rVV10": -4.07, "optB88-vdW": -3.78, "RPBE": -2.79, "range": "1.28 eV, 36% of their mean size (0.35 eV without RPBE)", "signs": "agree"}, "in_rev-vdW-DF2": {"bonded": "Al to 4 Mo; H to 1 Mo (×3); I to 1 Mo", "bonds_to_the_slab_Å": {"Al1–Mo(s)": [2.59, 2.59, 2.8, 3.07], "H2–Mo(s)": [1.91], "H3–Mo(s)": [1.85], "H4–Mo(s)": [1.85], "I5–Mo(s)": [2.91]}, "own_bonds_Å": {"Al1–H2": 1.8, "Al1–H3": 1.78, "Al1–H4": 1.78, "Al1–I5": 2.72}, "bader_charge_e": -0.52, "bader_charges_e": {"Al1": 1.83, "H2": -0.61, "H3": -0.59, "H4": -0.59, "I5": -0.56}, "work_function_eV": {"clean": 4.84, "with_it": 4.59}, "d_band_centre_of_the_bonded_atoms_when_clean_eV": -0.21, "largest_move_of_a_slab_atom_Å": 0.13, "wavenumbers_cm-1": "35 40 90 214 234 297 457 493 619 987 1074 1096 1174 1377 1384", "structure_Å": "Al1 0.00 0.00 1.98; H2 -1.47 1.04 2.01; H3 -0.94 -1.50 1.83; H4 1.10 1.39 1.83; I5 2.06 -1.45 3.00; Mo(s) 1.10 1.24 -0.01; Mo(s) 1.98 -1.40 0.09; Mo(s) -1.71 1.21 0.12; Mo(s) -0.80 -1.45 -0.01"}, "doubts": ["Some of these results are doubtful; see the notes after them."], "notes_on_the_results": {"doubts": ["In DFT 4 of its 5 starts didn't stay whole, and the lowest of those became AlHI* + 2 H*, so this minimum may be a high and short-lived one, whose energy is no guide to how strongly the face binds it."]}, "run_times": ["a search for a fragment's poses with the learned potential PET-MAD (69 atoms): 187 s on 16 vCPUs (Intel Xeon).", "relaxations with a learned potential, and not DFT (69 atoms): 11 s on one shared H100.", "rev-vdW-DF2 relaxation of a slab, 6 runs (64 to 69 atoms): 29 to 379 s each on 16 vCPUs (AMD EPYC, Intel Xeon).", "rev-vdW-DF2 single point on a slab, with a search for lower electronic states, 3 runs (64 to 69 atoms): 19 to 524 s each on 16 vCPUs (AMD EPYC, Intel Xeon).", "r²SCAN+rVV10 single point on a slab, with a search for lower electronic states, 2 runs (64 to 69 atoms): 123 to 176 s each on 16 vCPUs (AMD EPYC).", "optB88-vdW single point on a slab, with a search for lower electronic states, 2 runs (64 to 69 atoms): 37 to 162 s each on 16 vCPUs (AMD EPYC, Intel Xeon).", "RPBE single point on a slab, with a search for lower electronic states, 2 runs (64 to 69 atoms): 32 to 46 s each on 16 vCPUs (AMD EPYC).", "rev-vdW-DF2 force constants of an adsorbate by finite differences in the DFT code (69 atoms): 678 s on 16 vCPUs (Intel Xeon)."]}